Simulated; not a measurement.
{"formula": "FeNi2", "space_group": "Cm", "property": "magnetocrystalline anisotropy and orbital moments", "method": {"name": "r²SCAN with spin–orbit coupling, in the projected form, by second variation, summed by tetrahedra, without the spins' canting", "program": "dft", "known_error": "On 20 ferromagnetic metals in our tests, given their measured structures and orders, it had the measured easy direction for 16 and the anisotropy constant within a factor of two for 10, but another order can reverse its sign. r²SCAN has no unique form for spins that can tilt. On 60 random magnets with small cells, in the DFT code but with smearing, older PAW data and coarser k-meshes, the spin–orbit part in its multicollinear form, which we trust less, differed from the projected form's by a median of 21%, and had the other sign for 6."}, "notes": ["The anisotropy is for 0 K, and includes the dipolar energy. We haven't tested the orbital moments against measurements.", "An element's sites are numbered as they come in the structure.", "The remaining notes are on the crystal's structure and ground state.", "r²SCAN puts the magnetic metals Cr, Fe and Co too low in energy beside many of their compounds, so one that has been made can seem unstable, most of all where that element is among its competing phases.", "r²SCAN can give a metal moments that are too large, or that the real one lacks, and can choose the wrong order."], "caution": "Some of these results are doubtful; see the notes after them.", "values": {"anisotropy_constant_MJ_per_m3": 0.029, "anisotropy_energy_meV_per_magnetic_atom": 0.002, "easy_axis": "b", "hard_axis": "[0.37 0 1]", "direction_is_clear_of_the_k_point_error": false, "spin_magnetisation_T": 1.53, "orbital_moments_μB": {"spins along b": {"Fe1": 0.05, "Fe2": 0.051, "Ni1": 0.052, "Ni2": 0.048, "Ni3": 0.044, "Ni4": 0.045}, "spins along [1 0 −0.58]": {"Fe1": 0.056, "Fe2": 0.056, "Ni1": 0.052, "Ni2": 0.051, "Ni3": 0.052, "Ni4": 0.045}}}, "measured": ["Measured on FeNi2 (alloy, Fm-3m): saturation moment per atom 1.444 μB (2 K, SQUID)."], "structure": {"cell": {"a": 9.204, "b": 2.528, "c": 5.884, "beta": 105.88}, "sites": [["Fe", "2a", 0, 0, 0], ["Fe", "2a", 0.3295, 0, 0.6635], ["Ni", "2a", 0.0487, 0, 0.6022], ["Ni", "2a", 0.3825, 0, 0.2698], ["Ni", "2a", 0.6633, 0, 0.332], ["Ni", "2a", 0.7191, 0, 0.9377]], "relaxed_in": "r²SCAN", "starting_structure": "a calculated one from the Alexandria database"}, "ground_state": {"method": "r²SCAN", "program": "dft", "energy_above_hull_meV_per_atom": 92, "magnetic_order": "ferromagnetic"}, "notes_on_the_results": {"notes": ["Spin–orbit coupling is added to the collinear state by second variation. In r²SCAN the spin moments within atomic spheres are Fe1 2.97, Fe2 2.99, Ni1 0.81, Ni2 0.79, Ni3 0.78, Ni4 0.79 μB. The magnetic atoms are taken to be those of Fe1, Fe2, Ni1, Ni2, Ni3 and Ni4.", "The easiest direction comes out as b. Spins along [1 0 −0.58] cost 0.0020 meV per magnetic atom more, and along [0.37 0 1], the hardest, 0.0241. The barrier between the first two is K = 0.029 MJ/m³, to within about 0.051 from the k-points and how they are summed. K is too near its error, so which direction is easier isn't settled.", "In meV per magnetic atom, the energy along [1 0 −0.58] less that along b is made of −0.0147 from spin–orbit coupling in second variation with smearing, +0.0007 from removing the smearing and +0.0160 from the dipolar fields between the atoms (without a sample's shape). Half the change in each element's spin–orbit energy is Fe −0.0038, Ni −0.0105. That splits what two elements cause together equally between them, and would add up to the first part if second order were exact.", "Orbital moments are means over a site's atoms, projected on orthogonalised (Löwdin) atomic orbitals, in second variation, and positive where parallel to the atom's spin.", "The anisotropy field 2|K|/M would be 0.047 T and the hardness 0.12, but no field, magnetic hardness or energy product is given as a value, since K's sign isn't settled.", "The dipolar part is summed over the spin density of the run without spin–orbit coupling. It leaves out each atom's field on itself, taking an atom to be all the points that lie nearest to it. With touching spheres as the atoms, it would be +0.0157 meV per magnetic atom, in place of +0.0160.", "In its projected form, r²SCAN sees the spin density only along the direction that is being tested, so a tilt of the spins away from that direction has no exchange field. Symmetry lets the spins cant when they lie along some of these directions. The projected form leaves out the energy of that canting, which can exceed the whole anisotropy, and reverse its sign.", "The finest k-mesh has 18,225 points. The directions' energies are summed on it by tetrahedra, which have no smearing but converge more slowly with the k-mesh. The density, the spin and orbital moments and the elements' shares have a Gaussian smearing of 0.1 eV. The PAW data and the cutoff, of 561 eV, are the defaults of the DFT code.", "The remaining notes are on the crystal's structure and ground state.", "Another structure of this formula, one from Alexandria in space group I4_1/amd, lies 76 meV per atom below the crystal."]}, "run_times": {"this_property": ["r²SCAN single point (6 atoms, 675 k-points, spin-polarised): 32 s on 8 vCPUs (Intel Xeon).", "NumPy and SciPy, dipolar sum over the spin density: 2 s on 8 vCPUs (Intel Xeon).", "r²SCAN single point with force-theorem magnetic anisotropy, continued from the converged state, 2 runs (6 atoms, 675 k-points, spin-polarised): 5.5 min (5,400-point k-mesh for the non-self-consistent bands) and 15 min (18,225-point k-mesh for the non-self-consistent bands) on 8 vCPUs (Intel Xeon).", "Together these used 2.8 vCPU-hours."]}}